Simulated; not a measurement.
{"formula": "SmPd2Al3", "space_group": "P6/mmm", "property": "relaxed structure and ground state", "method": {"name": "HSEsol", "program": "our DFT code", "in_general": "The crystal is relaxed with density functional theory in our DFT code, a plane-wave PAW code, using HSEsol, a hybrid of PBEsol with a quarter of exact exchange at short range, with spin. DFT starts from a learned potential's guess (PET-MAD or PET-OMat) where that lies near the starting structure, and from the starting structure too where the guess goes far. A few collinear magnetic orders are tried wherever a moment survives, and the relaxation keeps the starting symmetry unless such an order lowers it. All this is at 0 K, for perfectly ordered crystals, without zero-point energy, spin–orbit coupling, a Hubbard U or long-range dispersion forces. Here r²SCAN relaxes each crystal first and searches its magnetic orders. HSEsol then relaxes it again on a coarser k-mesh, and its energy is corrected to the usual mesh by the change that r²SCAN shows between the two. In HSE06, where we tested it, that leaves an error of about 2 meV per atom in an insulator, and up to 20 in a metal. Where both functionals give a crystal no moments and a gap of over 0.15 eV, and r²SCAN shows that the coarser mesh displaces its structure, that is corrected in the same way.", "caveats": ["Holding 4f in the core can leave false steps in formation energy against La and Lu, which keep it in the valence. We haven't measured them in HSEsol. A frozen 4f shell overstates the lanthanides' contraction. In our r²SCAN tests against measured cells, insulators' volumes were typically 2% too large with Pr or Nd and 1 to 2% too small with Dy to Tm, against 0.5% too large with Y, La or Lu.", "HSEsol keeps HSE06's screening length, which HSE06's authors chose partly by its agreement with 13 solids' measured band gaps.", "Our PAW files hold the 4f electrons of Sm in the core, as those of a trivalent ion, so its 4f moments and levels are left out unless a method treats that shell by name."]}, "notes": ["Sm is calculated as trivalent, with its 4f electrons held in the core, so their moment and levels are left out. Its PAW file is pslibrary's, regenerated by Quantum ESPRESSO 7.5's atomic code with an added f projector that was set by agreement with VASP.", "Holding 4f in the core can leave false steps in formation energy against La and Lu, which keep it in the valence. We haven't measured them in HSEsol. A frozen 4f shell overstates the lanthanides' contraction. In our r²SCAN tests against measured cells, insulators' volumes were typically 2% too large with Pr or Nd and 1 to 2% too small with Dy to Tm, against 0.5% too large with Y, La or Lu.", "HSEsol began from r²SCAN's result, and ran on a coarser k-mesh. Its energy is corrected to the usual mesh by the change that r²SCAN shows between the two, which in a metal leaves it uncertain by 5 to 20 meV per atom."], "structure": {"cell": {"a": 5.387, "c": 4.161}, "sites": [["Sm", "1a", 0, 0, 0], ["Pd", "2c", "1/3", "2/3", 0], ["Al", "3g", 0.5, 0, 0.5]], "relaxed_in": "HSEsol", "starting_structure": "a measured one from the Crystallography Open Database", "before_relaxation": {"space_group": "P6/mmm", "cell": {"a": 5.413, "c": 4.2}, "sites": [["Sm", "1a", 0, 0, 0], ["Pd", "2c", "1/3", "2/3", 0], ["Al", "3g", 0.5, 0, 0.5]]}}, "values": {"volume_Å3_per_atom": 17.43, "density_g_per_cm3": 7.05, "formation_energy_eV_per_atom": -0.996, "band_gap_eV": 0.0, "magnetic_order_without_4f_moments": "none"}, "measured": ["Measured at an unlisted temperature: a = 5.413 Å and c = 4.200 Å (Physik (Berlin) 186, 661, 1993; COD 1522065). The relaxed volume is 1.9% smaller."], "notes_on_the_results": {"notes": ["Relaxed SmPd₂Al₃: space group P6/mmm, 6 atoms in the primitive cell, 17.43 Å³ per atom, 7.05 g/cm³", "Neighbours: Sm has 6 Pd at 3.11 Å and 12 Al at 3.40 Å. Pd has 6 Al at 2.60 Å, 3 Sm at 3.11 Å and 3 Pd at 3.11 Å. Al has 4 Pd at 2.60 Å, 4 Al at 2.69 Å and 4 Sm at 3.40 Å [icosahedron].", "Formation energy: −0.996 eV per atom, from rhombohedral Sm (space group R-3m), fcc Pd (space group Fm-3m, ferromagnetic in the lowest state that our search found in HSEsol, unlike the real metal) and fcc Al (space group Fm-3m).", "Magnetism: no moments. Sm's 4f moment is left out, since its 4f electrons are held in the core. No lower state with moments came from a search in r²SCAN, or from a start with high spins in HSEsol.", "r²SCAN had relaxed the crystal to 17.79 Å³ per atom.", "Band gap (HSEsol): none, so it is a metal."]}, "run_times": {"this_calculation": ["The learned potential PET-OMat, first guess at the structure, which DFT may not use (6 atoms): 8 s on 4 vCPUs (AMD EPYC).", "Our DFT code, r²SCAN single point, 7 runs (6 atoms): from 6 s (441 k-points, spin-polarised, light settings) to 11 s (972 k-points) on 4 vCPUs (AMD EPYC), summing to 55 s.", "Our DFT code, r²SCAN relaxation (6 atoms, 441 k-points, 6 steps): 14 s on 4 vCPUs (Intel Xeon).", "Our DFT code, r²SCAN relaxation (6 atoms, 972 k-points, 4 steps): 6 s on 16 vCPUs (AMD EPYC).", "Our DFT code, HSEsol single point, 3 runs (6 atoms, 150 k-points): from 27 s to 62 s (spin-polarised) on 16 vCPUs, summing to 2.0 min.", "Our DFT code, HSEsol relaxation (6 atoms, 150 k-points, 6 steps): 1.9 min on 16 vCPUs (Intel Xeon).", "Together these used 70 vCPU-minutes."]}}